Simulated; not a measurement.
{"property": "capture of carriers at a defect's level", "host": "4H-SiC", "formula": "SiC", "space_group": "P6_3mc", "defect": "B on a site of C next to Sc on a site of Si", "symbol": "B_C–Sc_Si", "level": "(+2/+1)", "lies_on": "the hexagonal site of C and the hexagonal site of Si", "method": "Every value is calculated by DFT, and not measured, in our plane-wave PAW DFT code. Each is under its method's name: the screened hybrid HSE06; DD-r²SCAN, which is r²SCAN with a share of 1/ε∞ = 0.151 of unscreened exact exchange; the middle-range hybrid HISS; or plain r²SCAN, whose gap is too narrow. The cell has 160 sites, on r²SCAN's lattice, with a shifted 2×2×2 k-mesh and smooth cutoffs centred on 390 eV (HSE06, DD-r²SCAN, HISS and r²SCAN). Each charge's start came from a search of many sites, shapes and spins in r²SCAN and HSE06, on an earlier build. HSE06 relaxed those starts. To find two states that a downhill path joins, one charge's structure is then given the other charge and relaxed. Each method relaxed both states at those spins, and followed each along the line through the minima, with closed shells kept unpolarised. Lower electronic states were searched for at both minima's structures, and not at the other points. The points take a looser SCF tolerance than the default, which moved a test's energy by under 0.2 meV. Where the carrier leaves its orbital on the defect, the difference of the two curves is extended as a straight line. Levels have Kumagai and Oba's correction (Phys. Rev. B 89, 195205), and count from that method's own band edges. The ions beyond the cell are added, as a second vibration that a point charge displaces, to the relaxation energies, Huang–Rhys factors, light, barriers and cross-sections. Cross-sections follow Alkauskas, Yan and Van de Walle (Phys. Rev. B 90, 075202), on each method's anharmonic curves. All take HSE06's electron–phonon coupling with the bands within 26 meV of the edge, uncorrected for the cell's charge, and a point charge's Sommerfeld factor at HSE06's harmonic mean mass. That analysis is by our own code. There is no spin–orbit coupling, dispersion term, vibrational entropy or narrowing of the gap by vibrations.", "lab_check": {"result": "This kind missed most of the marks that were set before it was compared with measurements. Only its levels passed. The figures are HSE06's, mostly for Si, Ge and GaN, and no gate oxide or silicon nitride was checked.", "levels": "Passed in HSE06 and DD-r²SCAN, and missed in the other two. 55 of 57 were found, and missed by 0.13 eV on average (10% of the gap), and by up to 0.67. DD-r²SCAN's missed by 0.13, HISS's by 0.18 and r²SCAN's by 0.28. Differences within a host missed by 0.14 eV, which is 90% of their mean size, though those over 0.2 eV had the right sign in 93% of pairs. The only three in oxides (Ga₂O₃ and ZnO) were all about 0.4 eV too shallow (34 to 71% of their depth). HSE06's gaps of GaN and AlN are 8% too narrow, and the other hybrids' 5 to 16% too wide. Oxides' gaps may be further off.", "relaxation_energies": "Missed. 20 were too large by 0.17 eV on average (53% of the measured mean), as an offset and not a factor, and the other hybrids' were larger still. In GaN about 0.07 eV of that comes from how the measured ones are defined. Changes within a host were good to 28%, and those over 0.1 eV had the right sign in 96% of pairs. Ten phonon energies were 37% too low, largely as they leave out the ions beyond the cell.", "light": "Missed. All 16 energies were too low, by 0.45 eV on average (17%; DD-r²SCAN's missed by 12% and HISS's by 11%) and by up to 1.3 in ZnO, though changes over 0.2 eV within a host all had the right sign. Ten widths in GaN were within 11% on average, but their order was unreliable.", "cross_sections": "Missed badly. 30 of 44 got a value. The 16 that release under three times their relaxation energy were off by a median factor of 10, and by up to 10⁵. The other 14 were off by a median factor of about 6,000, and by up to 10¹⁰ or more, nearly all too low, as were all 7 at attractive centres.", "barriers": "Missed. The cross-sections' own had a value for only 11, which missed by 0.02 eV on average, or as much as their size. Of the 16 classical barriers on the curves, 8 were under 0.1 eV, and the rest were 0.12 to 2.3 eV. So a high barrier or a small cross-section here doesn't show that the real capture is slow."}, "known_error": "A random sample, of 69 levels of 25 defects, was repeated in HSE06 in a cell about twice as large, at one k-point. In gaps over 2 eV the levels moved by 0.3% of the gap on average, the relaxation energies by 1.5% of their mean and the barriers by 5% of theirs. In narrower gaps those were 1.3%, 7% and 27%, the last mostly in a few cases. Cross-sections typically moved under twofold, but at worst by over 10⁵ (in Ge). By the later, fuller set of those repeats, about one in nine distances between the minima, and one in seven Huang–Rhys factors, moved by 10% or more. Searching 26 crossings in all coordinates changed their barriers by about 20% of their mean, and lowered 5 by over 0.1 eV. In a small cell, VASP's HSE06 repeated 172 sums of the two relaxation energies to 0.3% of their mean in the wider gaps, and to 0.5% in the narrower. In one more it ended in another electronic state, and was 55% higher. A barrier that rests on an extended curve is rough. Searching 61 defects again, with three times the random moves, found a lower state at 7 of their 183 stable charges (4%).", "definitions": "Q is the mass-weighted distance along the straight line from the higher charge's minimum (x = 0) to the lower's (x = 1). A charge's relaxation energy is its energy at the other's structure above its own minimum. Its phonon energy is from the cell's curvature along Q about that minimum, and its Huang–Rhys factor counts the phonons in its relaxation. A barrier on the curves is the least classical energy at which the two states meet, with the carrier at its band's edge. Tunnelling or a crossing off the line can make a real activation energy far lower, and a repulsive centre's field adds to it. Marcus's is (released − λ)²/4λ, for the mean relaxation energy λ, where the two are within twofold. A capture is inverted if it releases more than the final charge's relaxation energy. Light's energies are vertical ones, between the level and that band's edge. They're given where they lie in the gap and both charges keep the carrier on the defect, and don't show that it glows. A width is at half height, for a Gaussian. It takes one vibration along the line for all those in the cell, and so is narrower than they would give wherever soft and stiff ones both take part. A cross-section is for direct capture by many phonons alone, into one final structure, and is the coefficient over √(3kT/m), with the density-of-states mass. It leaves out capture through excited or hydrogen-like states, other vibrations, Auger capture and light, so a real one can be far larger. The carrier is taken to be in its band, though many oxides trap holes by themselves. A host's atom between the sites, with an empty site beside it, has sometimes just swung aside by about 1 Å, with its bonds whole. A small v is a vacancy.", "notes_with_values_in_HSE06_unless_they_name_another_method": ["Some of these results are doubtful; see the notes after them."], "band_gap_eV": {"HSE06": 3.14, "DD-r²SCAN": 3.5, "HISS": 3.68, "r²SCAN": 2.61}, "level_above_valence_band_eV": {"HSE06": 1.14, "DD-r²SCAN": 1.23, "HISS": 1.44, "r²SCAN": 0.74}, "distance_between_the_minima_u½Å": {"HSE06": 0.98, "DD-r²SCAN": 0.97, "HISS": 1.04, "r²SCAN": 0.91}, "longest_move_of_an_atom_Å": {"HSE06": 0.08, "DD-r²SCAN": 0.08, "HISS": 0.08, "r²SCAN": 0.07}, "part_of_each_relaxation_energy_from_ions_beyond_the_cell_eV": 0.09, "states": [{"charge": 2, "net_spin_μB": 0, "structure_in_HSE06": "One B lies 0.82 Å from a 4-fold site of Si, with 3 C at 1.63 to 1.70 Å and 1 Sc at 1.99 Å. A 4-fold site of C is empty, 2.72 Å from the B and 1.00 Å from the Sc. Those two atoms are 1.99 Å apart.", "relaxation_energy_eV": {"HSE06": 0.41, "DD-r²SCAN": 0.41, "HISS": 0.46, "r²SCAN": 0.36}, "phonon_energy_meV": {"HSE06": 52, "DD-r²SCAN": 53, "HISS": 53, "r²SCAN": 53}, "Huang_Rhys_factor": {"HSE06": 6.8, "DD-r²SCAN": 6.9, "HISS": 7.7, "r²SCAN": 6.0}}, {"charge": 1, "net_spin_μB": 1, "structure_in_HSE06": "One B lies 0.82 Å from a 4-fold site of Si, with 3 C at 1.63 to 1.70 Å and 1 Sc at 2.00 Å. Those two atoms are 2.00 Å apart.", "relaxation_energy_eV": {"HSE06": 0.41, "DD-r²SCAN": 0.42, "HISS": 0.47, "r²SCAN": 0.38}, "phonon_energy_meV": {"HSE06": 54, "DD-r²SCAN": 56, "HISS": 55, "r²SCAN": 55}, "Huang_Rhys_factor": {"HSE06": 6.7, "DD-r²SCAN": 6.8, "HISS": 7.5, "r²SCAN": 5.9}}], "electron_capture": {"reaction": "B_C–Sc_Si(+2) + e⁻ → B_C–Sc_Si(+1)", "centre": "attractive", "energy_released_eV": {"HSE06": 2.0, "DD-r²SCAN": 2.27, "HISS": 2.24, "r²SCAN": 1.87}, "barrier_rests_on_an_extended_curve_in": "HSE06, DD-r²SCAN, HISS and r²SCAN", "Marcus's_barrier_eV": {"HSE06": 1.54, "DD-r²SCAN": 2.06, "HISS": 1.71, "r²SCAN": 1.51}, "emitted_light_eV": {"HSE06": 1.59, "DD-r²SCAN": 1.85, "HISS": 1.77, "r²SCAN": 1.49}, "its_width_at_0_K_eV": {"HSE06": 0.39, "DD-r²SCAN": 0.4, "HISS": 0.41, "r²SCAN": 0.38}, "absorbed_light_that_frees_the_carrier_eV": {"HSE06": 2.4, "DD-r²SCAN": 2.69, "HISS": 2.7, "r²SCAN": 2.23}, "doubts_on_the_cross_section": "In HSE06 the capture releases over three times its relaxation energy, where one vibration gives far too little, and other routes usually take over. An attractive centre often captures much faster through its hydrogen-like states.", "direct_multiphonon_cross_section_at_300_K_cm²": {"HSE06": 1.5e-22, "DD-r²SCAN": "under 1e-24", "HISS": 1e-23, "r²SCAN": 6.8e-22}, "in_HSE06": {"coupling_eV_per_u½Å": 0.04, "coupling_taken_at": "B_C–Sc_Si(+1)", "Sommerfeld_factor_at_300_K": 19.0, "coefficient_at_300_K_cm³_per_s": 2.9e-15, "cross_section_cm²": {"150 K": 1e-22, "450 K": 4.7e-22}, "its_activation_energy_near_300_K_eV": 0.05}}, "hole_capture": {"reaction": "B_C–Sc_Si(+1) + h⁺ → B_C–Sc_Si(+2)", "centre": "repulsive", "energy_released_eV": {"HSE06": 1.14, "DD-r²SCAN": 1.23, "HISS": 1.44, "r²SCAN": 0.74}, "Marcus's_barrier_eV": {"HSE06": 0.33, "DD-r²SCAN": 0.39, "HISS": 0.52, "r²SCAN": 0.09}, "emitted_light_eV": {"HSE06": 0.74, "DD-r²SCAN": 0.81, "HISS": 0.98, "r²SCAN": 0.38}, "its_width_at_0_K_eV": {"HSE06": 0.39, "DD-r²SCAN": 0.39, "HISS": 0.41}, "absorbed_light_that_frees_the_carrier_eV": {"HSE06": 1.55, "DD-r²SCAN": 1.65, "HISS": 1.91, "r²SCAN": 1.12}, "direct_multiphonon_cross_section_at_300_K_cm²": {"HSE06": 6.6e-20, "DD-r²SCAN": 2.5e-20, "HISS": 4e-21, "r²SCAN": 2.5e-18}, "its_range_among_the_hybrids_in_decades": 1.2, "in_HSE06": {"coupling_eV_per_u½Å": 0.037, "coupling_taken_at": "B_C–Sc_Si(+2)", "Sommerfeld_factor_at_300_K": 0.0028, "coefficient_at_300_K_cm³_per_s": 6.1e-13, "cross_section_cm²": {"150 K": 7.3e-21, "450 K": 2.7e-19}, "its_activation_energy_near_300_K_eV": 0.09}}, "agreement_between_methods": {"the_level_lies": {"in the gap's lower half": "HSE06, DD-r²SCAN, HISS and r²SCAN"}, "the_lower_barrier_on_the_curves_is": {"the hole's": "HSE06, DD-r²SCAN, HISS and r²SCAN"}, "the_electron's_capture_is": {"inverted": "HSE06, DD-r²SCAN, HISS and r²SCAN"}, "the_hole's_capture_is": {"inverted": "HSE06, DD-r²SCAN, HISS and r²SCAN"}, "range_of_λ_among_the_hybrids_as_percent_of_its_mean": 13}, "atoms_in_HSE06": {"orbital_that_takes_the_carrier": "By Löwdin's projections at x = 0.5 and one k-point, which can make like atoms differ, it has 33% on Sc1 (mostly d), 17% on Si2 (mostly p), 17% on Si1 (mostly p) and 5% on C6 (mostly p), and 5% on the half of the atoms that is furthest from the defect.", "bonds_and_near_distances_that_change_most_Å_from_+2_to_+1": ["Si2–Sc1 2.711 → 2.600", "Si1–Sc1 2.710 → 2.599", "C5–Si5 1.948 → 1.892", "Si4–C6 1.948 → 1.892", "C3–Sc1 2.158 → 2.204", "C4–Sc1 2.677 → 2.716"], "columns": "atom | place at x = 0, in Å from the defect's middle | move to x = 1, in Å | moments at x = 0 and 1, in μB | Bader charges likewise", "nearest_atoms": ["B1 | 0.18 0.11 -1.54 | 0.00 0.00 0.01 | 0.00 -0.01 | 1.55 1.53", "Sc1 | -0.34 -0.20 0.36 | 0.05 0.03 0.03 | 0.00 0.31 | 1.33 1.27", "C1 | 1.57 -0.73 -1.36 | 0.01 -0.01 0.00 | 0.00 0.00 | -2.71 -2.71", "C2 | 0.15 1.72 -1.36 | 0.00 0.01 0.00 | 0.00 0.00 | -2.71 -2.71", "C3 | -1.29 -0.74 -1.50 | 0.01 0.00 0.01 | 0.00 0.01 | -2.67 -2.70", "Si1 | 0.27 1.93 1.93 | -0.06 -0.03 -0.04 | 0.00 0.17 | 2.11 1.92", "Si2 | 1.80 -0.73 1.93 | -0.05 -0.04 -0.04 | 0.00 0.17 | 2.11 1.92", "Si3 | -1.64 -0.95 2.12 | 0.04 0.02 0.00 | 0.00 0.02 | 2.21 2.16", "C4 | -2.88 0.08 1.16 | 0.00 0.01 0.01 | 0.00 0.01 | -2.80 -2.80", "C5 | -1.33 2.69 1.18 | -0.04 0.06 0.00 | 0.00 0.05 | -2.77 -2.81", "C6 | 1.66 -2.49 1.18 | 0.04 -0.07 0.00 | 0.00 0.05 | -2.77 -2.82", "Si4 | 3.24 -3.44 1.81 | 0.00 -0.01 -0.01 | 0.00 0.02 | 2.83 2.86", "Si5 | -1.36 4.53 1.81 | -0.01 0.01 0.00 | 0.00 0.02 | 2.83 2.86"]}, "curves_in_HSE06": {"columns": "x | Q in u½Å | the cell's energy in eV above its own minimum, of B_C–Sc_Si(+2) | of B_C–Sc_Si(+1). Brackets mark a point that the curve leaves out, as one charge's electrons are changing their state there or before it, and a dash one that wasn't obtained.", "points": ["-3.00 | -2.94 | 2.587 | –", "-2.17 | -2.13 | 1.390 | (2.486)", "-1.40 | -1.37 | 0.593 | 1.732", "-0.67 | -0.65 | 0.137 | 0.870", "0.00 | 0.00 | 0.000 | 0.323", "0.25 | 0.24 | 0.020 | 0.184", "0.50 | 0.49 | 0.079 | 0.083", "0.75 | 0.73 | 0.178 | 0.021", "1.00 | 0.98 | 0.317 | 0.000", "1.65 | 1.61 | 0.869 | 0.146", "2.97 | 2.91 | (2.796) | 1.406", "3.66 | 3.59 | – | 2.461"]}, "host_crystal": {"primitive_cell_Å": ["3.0779 0.0000 0.0000", "-1.5390 2.6655 0.0000", "0.0000 0.0000 10.0772"], "supercell_matrix": [[0, 4, 0], [2, -1, -1], [-5, -2, 0]], "nearest_image_Å": 12.3, "means_over_directions_in_r²SCAN": {"optical_permittivity": 6.64, "static_permittivity": 10.0, "mean_longitudinal_optical_phonon_meV": 121}, "masses_of_one_band_and_valley_in_HSE06": {"electron": {"density_of_states": 0.35, "harmonic_mean": 0.34}, "hole": {"density_of_states": 1.6, "harmonic_mean": 0.68}}}, "notes_on_the_results": {"notes_with_values_in_HSE06_unless_they_name_another_method": ["B_C–Sc_Si(+2) is never the lowest charge (a negative U), by at least 0.15 eV: +3 and 0 are equal at 0.18 eV from the valence band's edge, though their lowest states and its own aren't all on one kind of site.", "The search for starts, in HSE06 or r²SCAN, met a state a little under its own lowest B_C–Sc_Si(+2), at this charge or another, in which the host had rearranged further or another defect had formed. That state wasn't taken as a start.", "At the other charge's structure B_C–Sc_Si(+2) has a lower electronic state than the one whose values are given: by 0.05 eV in DD-r²SCAN (net spin 0 μB) and 0.05 eV in HISS (net spin 0 μB).", "This B_C–Sc_Si(+1) lies 0.82 eV above the lowest that was found at that charge, which lies on the hexagonal site of C and the quasi-cubic site of Si. The level between the two charges' lowest states, which needs a change of site, is at 0.32 eV from the valence band's edge.", "B_C–Sc_Si(+1) is never the lowest charge (a negative U), by at least 0.30 eV: +3 and 0 are equal at 0.18 eV from the valence band's edge, though their lowest states and its own aren't all on one kind of site."]}, "run_times": ["HSE06 relaxation and search for lower electronic states in our DFT code, 4 runs (160 atoms): 21 to 38 s each on one H100.", "HSE06 in our DFT code: both charges' relaxations, the points of both curves, and the searches for lower electronic states (160 atoms): 219 s on one H100.", "HSE06 relaxation of the perfect supercell, and band edges in the primitive cell, in our DFT code (160 atoms): 12 s on one H200.", "HSE06 electron–phonon couplings with the band edges in our DFT code (160 atoms): 121 s on one H100.", "DD-r²SCAN in our DFT code: both charges' relaxations, the points of both curves, and the searches for lower electronic states (160 atoms): 309 s on one H100.", "DD-r²SCAN relaxation of the perfect supercell, and band edges in the primitive cell, in our DFT code (160 atoms): 15 s on one H100.", "HISS in our DFT code: both charges' relaxations, the points of both curves, and the searches for lower electronic states (160 atoms): 257 s on one H100.", "HISS relaxation of the perfect supercell, and band edges in the primitive cell, in our DFT code (160 atoms): 33 s on one H200.", "r²SCAN in our DFT code: both charges' relaxations, the points of both curves, and the searches for lower electronic states (160 atoms): 1,186 s on 32 vCPUs (AMD EPYC 9755).", "r²SCAN relaxation of the perfect supercell, and band edges in the primitive cell, in our DFT code (160 atoms): 17 s on 32 vCPUs (AMD EPYC)."]}